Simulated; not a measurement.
{"formula": "Na2S", "space_group": "Fm-3m", "property": "point defect", "of": {"defect": "Mg on Na's site"}, "method": {"name": "r²SCAN supercell at one k-point, searched from several starting structures in PBEsol, corrected for its size, and set against HSE06's band edges", "program": "VASP 6.6.1, with our DFT code for the band edges and the permittivity, and pydefect 0.10.1 for the correction"}, "notes": ["Charges from +1 to −1 were calculated, in a supercell of 48 atoms whose images lie 11.3 Å apart. There, at one mean-value k-point, away from Γ, VASP relaxed ten defect structures with PBEsol, and then, with r²SCAN, the best at each charge that the defect held. A relaxation stops, often at its first step in the second functional, once it is predicted to gain under 4 meV more in the first or 8 meV in the second, and that gain is counted. One that runs out of steps may have up to 50 meV left. The size correction (after Kumagai and Oba) uses a static permittivity of 6.2.", "The remaining notes are on the crystal's structure and ground state.", "The gap in r²SCAN is typically 20 to 30% too narrow, by our tests."], "caution": "Some of these results are doubtful; see the notes after them.", "structure": {"cell": {"a": 6.509}, "sites": [["Na", "8c", 0.25, 0.25, 0.25], ["S", "4a", 0, 0, 0]], "relaxed_in": "r²SCAN", "starting_structure": "a measured one from the Crystallography Open Database"}, "values": {"host_band_gap_eV": 3.53, "stable_charges": [1, 0], "transition_levels": [{"charges": "+1/0", "above_valence_band_eV": 3.42, "below_conduction_band_eV": 0.11, "kind": "shallow donor"}], "formation_energy_with_fermi_level_at_valence_band_top_eV": {"+1": -2.47, "0": 0.95}, "formation_energy_with_fermi_level_in_mid_gap_eV": -0.71, "growth_for_these_energies": {"favours_the_defect": "most", "chemical_potentials_from_elements_at_0_K_eV": {"Mg": 0.0, "Na": -0.18}, "in_equilibrium_with": ["elemental Mg", "solid Na₆MgS₄ (structure by analogy)"]}}, "ground_state": {"method": "r²SCAN", "program": "our DFT code", "energy_above_hull_meV_per_atom": 0, "magnetic_order": "none"}, "notes_on_the_results": {"notes": ["Aligned by the mean electrostatic potential, HSE06's valence-band top lies 0.42 eV below r²SCAN's, and its conduction-band bottom level with r²SCAN's, whose gap is 3.11 eV with the supercell's settings. Unless it is said below, a deep level stays put while those edges move, so its depth changes by that edge's shift.", "The level (+1/0) is shallow: no deeper state of its electron was found by a search that began in PBEsol, and a hydrogen-like model with a calculated band mass of 0.32 free-electron masses binds it by roughly 0.11 eV.", "At a charge of +1, it has 4 S at 2.56 Å and 6 Na at 3.33 Å, where Na had 4 S at 2.82 Å and 6 Na at 3.25 Å.", "At a charge of −1 the extra electrons spread widely from each of the search's usual starting structures that settled in PBEsol, whose conduction band lies too low. So four distorted starting structures were relaxed again at a k-point where that band lies 0.99 eV higher. None gave a settled structure with those electrons localised in the gap. A DX centre isn't ruled out.", "With the Fermi level less than 2.47 eV above the valence-band top its energy is below zero, so it would form until it had pushed the Fermi level back.", "Only the nearest neighbours are listed, so longer bonds may be left out. HSE06 often makes so wide a gap too narrow, by a few tenths of an eV or, in the widest, by over 2 eV, so levels may lie further from one edge or both than is given, and one just inside the true gap may be missed. The edges' error also passes into the formation energies of charged states, and of those with a shallow or localised carrier.", "The remaining notes are on the crystal's structure and ground state.", "Learned potentials relaxed some other structures of this formula and put them higher, and DFT didn't calculate them, so one may still be lower."], "on_the_method": {"known_error": "Twenty donors' levels were 0.15 eV from measured ones on average, but the seven deeper than 0.1 eV were 0.4 off and the worst 1.4; formation energies were 0.5 eV off for Schottky and Frenkel pairs, nearly all in halides, and a like calculation of neutral oxygen vacancies was 0.8 eV off."}}, "run_times": {"this_property": ["Our DFT code, r²SCAN single point (3 atoms, 5×5×5 k-mesh): 5 s on 4 vCPUs (AMD EPYC).", "Our DFT code, HSE06 single point with band energies (3 atoms, 4×4×4 k-mesh, bands at 1 k-point): 8 s on 16 vCPUs (AMD EPYC).", "Our DFT code, r²SCAN single point with band energies (3 atoms, 7×7×7 k-mesh, bands at 4 k-points): 5 s on 4 vCPUs (AMD EPYC).", "Our DFT code, r²SCAN DFPT Γ-point phonons, permittivity and Born charges with their ground state (3 atoms, 5×5×5 k-mesh, further k-points of its own for the field's response): 16 s on 4 vCPUs (Intel Xeon).", "pydefect, finite-size charge corrections, 9 runs: 3 to 4 s each on 4 vCPUs (Intel Xeon), summing to 29 s.", "Its runs, timed or not, include those on the perfect crystal, and any on an element, but not those behind its hull of competing phases."]}}